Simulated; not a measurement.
{"formula": "CaCo2GeN", "space_group": "Cmcm", "property": "magnetic moments under pressure", "method": {"name": "r²SCAN, from cells of slightly less and more volume with the shape and atoms relaxed, at 0 K", "program": "dft", "known_error": "In our tests of r²SCAN on three strongly magnetic metals, the net moment's fall with pressure was within 12% of the measured one in two of them, but three times too small in YFe₂, and in 29 crystals whose d ln m/d ln V was 1 or more, another meta-GGA found no magnetic order in half, and typically differed by a factor of two in the rest."}, "notes": ["The remaining notes are on the crystal's structure and ground state.", "r²SCAN can give a metal moments that are too large, or that the real one lacks, and can choose the wrong order."], "values": {"log_moment_slope_with_log_volume": 2.9, "hydrostatic_bulk_modulus_GPa": 124}, "structure": {"cell": {"a": 3.701, "b": 10.757, "c": 6.786}, "sites": [["Ca", "4c", 0, 0.4541, 0.25], ["Co", "8f", 0, 0.1582, 0.0548], ["Ge", "4c", 0, 0.7304, 0.25], ["N", "4a", 0, 0, 0]], "relaxed_in": "r²SCAN", "starting_structure": "a calculated one from the Alexandria database"}, "ground_state": {"method": "r²SCAN", "program": "dft", "energy_above_hull_meV_per_atom": 0, "magnetic_order": "antiferromagnetic"}, "notes_on_the_results": {"notes": ["With 2% less and more volume (steps of 0.02 in ln V), and the shape and atoms relaxed, in the same magnetic order, the pressure changes by +2.61 and −2.36 GPa, which is a bulk modulus of 124 GPa. Each 1% of volume changes a by 0.39%, b by 0.30% and c by 0.31%.", "The integral of the spin density's size, which is 0.52 μB per atom, changes by −5.89% when squeezed and by +5.70% when stretched, so d ln m/d ln V is 2.90."]}, "run_times": {"this_property": ["r²SCAN relaxation in a fixed cell, 6 runs (20 atoms, 336 k-points, spin-polarised): from 43 s (1 step) to 91 s (4 steps) on 16 vCPUs (AMD EPYC), summing to 6.7 min."]}}